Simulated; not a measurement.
{"title": "A matched pair for the selective deposition of Ru: Ru(EtCp)(NC₄H₄), with BuSH as the inhibitor, on TiN(100) and on SiO₂", "precursor": "Ru(EtCp)(NC₄H₄) [(ethylcyclopentadienyl)(pyrrolyl)ruthenium]", "inhibitor": "BuSH [butanethiol]", "co-reactant": "H₂ [hydrogen]", "series": ["Selective deposition: each precursor, after BuSH [butanethiol], on two surfaces. The first is bare TiN(100), and the second is amorphous SiO₂ with 4.1 OH per nm²", "Selective deposition: Ru(EtCp)(NC₄H₄) [(ethylcyclopentadienyl)(pyrrolyl)ruthenium], after each inhibitor, on two surfaces. The first is bare TiN(100), and the second is amorphous SiO₂ with 4.1 OH per nm²"], "method": "Plane-wave PAW DFT, on periodic slabs. Learned potentials quenched any glass and proposed the poses and paths, and r²SCAN+rVV10 refined the lowest, so it gives the structures, bond lengths and charges. The other functionals' energies are single points on those structures, with hybrids only where the slab has a gap. A lower pose or path may exist, and only a few sorts of first reaction were searched. On a layer those were up to three sorts at what is left of the surface, and one attack on the inhibitor.", "known_errors": "Such calculations failed our test of whether they predict a measured selectivity. A kinetic rule, which we fixed beforehand, turned their energies into a call of growth on one surface, on the other, or with no selectivity. It was right for 22 of 50 published cases (44%), where always saying “no selectivity” is right for 25. Of the 25 selective cases it got 6 and had 3 backwards, and it called 9 of the other 25 selective. Where all the functionals agreed it was right for 19 of 38. On 24 further cases it got 11, as does that same guess. This tests the slabs, the energies and that rule together, and says nothing of any one energy's accuracy. The simpler comparisons of rates that are given here weren't tested themselves, and neither they nor the methods' agreement should be read as a forecast of whether or where a film grows. Each surface is one small, ideal patch, which is taken to stay as it is. A rate is that of the most reactive site that was found, however scarce, so a face with few such sites can seem as reactive as one with many. Steps, grain boundaries, dirt, later reactions, the precursor's decomposition in the gas and the growth of nuclei are left out, so a ratio of first steps' rates isn't a film's selectivity. This method's transition states missed our check against measurements: r²SCAN+rVV10 put 18 of 19, mostly of small molecules on silicon and metals, lower against the gas than experiments do, and was off by 0.38 eV on average (76% of their mean size, or 3.7 decades in a rate at 250 °C), and rev-vdW-DF2 by 0.30 eV (59%). A second check judged r²SCAN+rVV10's mean errors by pass marks that we fixed beforehand. Its measurements are mostly of small molecules, and its desorptions mostly of weakly bound ones, near 200 K. The 55 free-energy barriers to desorption from metals were 22% off, mostly too high, which passes, but is no better than guessing one value for all (rev-vdW-DF2 was 30% off, mostly too low, and misses). Without Au and Ag r²SCAN+rVV10's error is 32%, which would miss. The 31 on bare oxides and graphite were 18% off, which passes (rev-vdW-DF2 was 29% off, and misses). The 20 prefactors of desorption were 1.5 decades off, mostly too high, which only just passes, but is no better than guessing one value for all. The 16 free-energy barriers to a first reaction on metals were 26% off, mostly too low, which misses (rev-vdW-DF2 was 26% off, mostly too low, and misses). The 14 free-energy barriers to a layer's decomposition on metals were 51% off, mostly too high, which misses, and is no better than guessing one value for all (rev-vdW-DF2 was 50% off, and misses). The worst was four times too high, in a perfect layer that left its fragments no free site, and 3 more layers gave no value. The 10 chances that a precursor reacts at a collision were 4.2 decades off, too high in 8, which misses, and is no better than guessing one value for all (rev-vdW-DF2 was 4.0 decades off, too high in 8, and misses). About half of those references are our estimates from the dose that saturates a face, whereas the calculation is for its best site. The 12 chances that H₂ or CH₄ reacts at a collision with a metal were 1.6 decades off, too high in 12, which passes (rev-vdW-DF2 was 1.0 decades off, too high in 10, and passes). The 43 full layers' densities were 27% off, which misses. On metals the outcome was right for 42 of 43 molecules that react on heating, and 18 of 27 that leave whole, which misses. Another 5 of its slowest cases hadn't ended. No rate was checked for a precursor of Mo, Ru or Hf, on a native oxide, or for any precursor on a layer. The SiO₂ slab isn't in its lowest form. The values here count from the slab as it was prepared, unless they say otherwise.", "definitions": "Energies are electronic ones, in eV, with no zero-point term. A binding energy, a top and a reaction energy count from the surface and the molecule apart, and are negative where they lie lower. A reaction's top is its highest saddle, or what stands in for one, and its products may lie higher still. Its barrier is that top above the whole molecule's bound state, as it's given. No barrier was searched between that state and the gas or a path's start, so the desorption barrier is taken as the binding's size. A reaction's values are those of the site where its path was followed, and its product may lie lower at another. A table of the fastest reaction's rates takes each method's own fastest at each temperature. But on a layer each reaction's way in from the gas was followed too, and gives the top where it's the harder step. A layer's loss counts from the intact layer, with any co-reactant apart. It's that of one of the better-held molecules, so a weaker one may go sooner, and the last ones later. A method that has no value for it is given r²SCAN+rVV10's in the fates. Those and the uptakes are a freshly dosed layer's, before any co-reactant. A star marks what is bound to the surface, and ·H a molecule or ligand that has taken up a hydrogen.", "rates": {"about": "Rates are by transition-state theory, from each named method's energies on r²SCAN+rVV10's structures, with a value for each temperature. The spread is the range of the methods' logarithms. rev-vdW-DF2 and optB88-vdW are close kin, so their agreement shows little. Gases are ideal, with their translation, rigid rotation, symmetry number and spin. Calculated vibrations are r²SCAN+rVV10's harmonic ones, of the whole molecule and of the surface's light atoms that it engages. A small imaginary one counts as real, and any under 50 cm⁻¹ is raised to that. Estimated vibrations come from a rule of ours, which turns a gas's rigid motions into soft vibrations and is fitted to calculated ones, so their prefactors are only typical ones. On 919 calculated states, most of them outside that fit, it misses the free energy's thermal part by 12% on average (about 13-fold in a rate at 280 °C), and by far more with bulky ligands, so it's shifted to match a like calculated state where there is one. For a bulky precursor that is bonded or reacting on an insulator's layer, that shift instead comes from fits of ours to how tightly its structure is held, made on about 4,000 calculated states. With each face left out in turn, they miss those states' thermal part by 5% on average (about threefold in a rate at 250 °C). They're less sure in the most crowded states, and at a top that is no saddle. On a conductor's layer the same fits are used, and are less sure, since they were made on insulators. They're corrected there by half of their mean miss on the clean face, for that precursor or else for others. Every site is taken to cover 0.2 nm², to match the calculated one, to ignore its neighbours and to trap each molecule that strikes it while it's empty. Desorption follows from that by detailed balance. “At once” marks a constant over kT/h, about 10¹³ s⁻¹, where this theory fails and no spread is given. A reaction's rate is how fast an unreacted site is converted for good, if that were its only reaction. A product can fall back until its by-product leaves, or until a further step uses it up, which is assumed to take a second. Only the time that a site spends unreacted is counted, unless a reaction's note says otherwise, so a rate can exceed that step's. A layer's group that leaves as a molecule counts as lost only once it's in the gas. An H atom that splits off an arriving molecule on a metal is assumed not to return. The rate includes the wait for a molecule, so it can't exceed the collisions, and methods that all reach that limit may still differ on the barrier. Tunnelling, other conformers and a weakly bound molecule's free gliding are left out, so the spread isn't the whole error. These are single steps on an ideal face, and not rates of growth.", "celsius": [150, 250, 350], "pressures_Pa": {"precursor": 10, "inhibitor": 100, "co-reactant": 100}}, "surfaces": {"TiN(100)": {"is": "bare TiN(100)", "work_function_eV": {"r²SCAN+rVV10": 2.79}}, "SiO₂": {"is": "amorphous SiO₂ with 4.1 OH per nm²", "note": "This is one patch of 1.5 nm² of one glass, whose sites differ from each other and from other patches'. It has strained small rings, and hollows about 5 Å deep.", "slab's_band_edges_from_the_vacuum_eV": {"r²SCAN+rVV10": {"highest_filled": -8.15, "lowest_empty": -1.93}, "HSE06-D3(BJ)": {"highest_filled": -9.09, "lowest_empty": -1.75}}}}, "precursor_on_the_clean_surfaces": {"TiN(100)": {"doubts": ["Some of these results are doubtful; see the notes after them."], "whole_molecule": {"held_by": "1 bond between its N and the face's Ti", "shortest_distances_Å": {"its N to the face's Ti": 2.24}, "bader_charge_of_the_bound_molecule_e": -0.11, "binding_energy_eV": {"r²SCAN+rVV10": -1.65, "rev-vdW-DF2": -1.42, "optB88-vdW": -1.66, "spread": "0.24 eV (15%)"}, "vibrations": "calculated", "desorption": {"log10_prefactor_per_second_at_250_C": 18.3, "log10_rate_constant_per_second": {"r²SCAN+rVV10": [-0.3, 3.2, 5.6], "rev-vdW-DF2": [2.3, 7.4], "optB88-vdW": [-0.5, 3.1, 5.5]}}}, "fastest_reaction_by_r²SCAN+rVV10_at_250_C": {"equation": "Ru(EtCp)(NC₄H₄) → Ru(EtCp)* + NC₄H₄*", "doubts": ["Its top is the highest structure on the lowest way through all that DFT's search calculated, and may be no true saddle.", "Some of these results are doubtful; see the notes after them."], "sort": "scission of its Ru–NC₄H₄ bond", "lengths_at_its_top_Å": {"Ru–N, parting": 2.97, "Ru–C, parting": 3.17}, "bader_charge_of_the_gas's_atoms_at_its_end_e": -0.99, "reaction_energy_eV": {"r²SCAN+rVV10": -2.56, "rev-vdW-DF2": -2.2, "optB88-vdW": -2.53, "spread": "0.36 eV (14%)"}, "vibrations": "calculated and estimated", "log10_prefactor_per_second_at_250_C": 13.2, "notes_on_the_results": {"doubts": ["An approximate top stands in for its transition state, so its rate is rough.", "A stretch of that way, between two like minima, has no located saddle, and a higher one may lie there.", "Its reaction energy is that of a lower form of the product, to which no way was calculated."]}}, "other_reactions": [{"equation": "Ru(EtCp)(NC₄H₄) → C₁₁H₁₂NRu* + H*, by C–H scission, with the H going to the face's N", "doubts": ["Some of these results are doubtful; see the notes after them."], "r²SCAN+rVV10": {"reaction_energy_eV": -0.91}, "notes_on_the_results": {"doubts": ["At 250 °C its product mostly falls back.", "On its path the molecule comes near its periodic image, so the values include that contact."]}}, {"equation": "Ru(EtCp)(NC₄H₄) → C₁₁H₁₂NRu* + H*, by C–H scission, on the face's metal atoms", "doubts": ["Some of these results are doubtful; see the notes after them."], "r²SCAN+rVV10": {"reaction_energy_eV": -1.63}, "notes_on_the_results": {"doubts": ["Its path passes through a minimum at -2.63 eV in r²SCAN+rVV10, and its rate includes the wait there, with another state's vibrations standing in for that minimum's."]}}, {"equation": "Ru(EtCp)(NC₄H₄) → Ru(NC₄H₄)* + EtCp*", "doubts": ["Some of these results are doubtful; see the notes after them."], "r²SCAN+rVV10": {"reaction_energy_eV": -1.71}, "notes_on_the_results": {"doubts": ["Its path passes through a minimum at -2.60 eV in r²SCAN+rVV10, and its rate includes the wait there, with another state's vibrations standing in for that minimum's.", "On its path the molecule comes near its periodic image, so the values include that contact."]}}], "notes_on_the_results": {"doubts": ["The lowest pose, at -2.58 eV in r²SCAN+rVV10, has one of the molecule's own bonds open. It isn't taken as the bound molecule, as a reaction's path opens such a bond on its way. That can be easy, and a molecule that settles in that pose is held more firmly, and may face higher barriers, than is given."]}}, "SiO₂": {"cell": "1.45 nm², 101 atoms before the gas, 1×1 k-points and 540 eV", "whole_molecule": {"held_by": "2 hydrogen bonds between its N and the face's H", "shortest_distances_Å": {"its N to the face's H": 1.61}, "bader_charge_of_the_bound_molecule_e": 0.1, "binding_energy_eV": {"r²SCAN+rVV10": -1.49, "rev-vdW-DF2": -1.44, "optB88-vdW": -1.76, "HSE06-D3(BJ)": -1.63, "ωB97M-V": -1.49, "spread": "0.32 eV (21%)"}, "vibrations": "calculated", "desorption": {"log10_prefactor_per_second_at_250_C": 18.8, "log10_rate_constant_per_second": {"r²SCAN+rVV10": [2.0, 5.2, 7.4], "rev-vdW-DF2": [2.6, 5.7, 7.8], "optB88-vdW": [-1.1, 2.7], "HSE06-D3(BJ)": [0.4, 3.9, 6.3], "ωB97M-V": [2.0, 7.4]}}}, "fastest_reaction_by_r²SCAN+rVV10_at_250_C": {"equation": "O–H* + Ru(EtCp)(NC₄H₄) → O–Ru(EtCp)* + pyrrole", "doubts": ["Its rate, and any one energy for its whole equation, let the by-product leave as the product takes its settled form, which has more bonds to the face. No barrier to that was searched for, so the rate is an upper limit."], "sort": "exchange of its NC₄H₄ with the face's O–H", "lengths_at_its_top_Å": {"O–H, parting": 1.65, "H–N, forming": 1.05, "Ru–O, forming": 2.64}, "reaction_energy_with_the_by_product_in_the_gas_eV": {"r²SCAN+rVV10": 0.42, "rev-vdW-DF2": 0.45, "optB88-vdW": 0.11, "HSE06-D3(BJ)": 0.37, "ωB97M-V": 0.42, "spread": "0.34 eV (81%)"}, "vibrations": "calculated", "log10_prefactor_per_second_at_250_C": 12.6, "notes_on_the_results": {"doubts": ["A path with a saddle 0.73 eV lower was passed over, for its poorer product or its other stages."]}}, "other_reactions": [{"equation": "O–H* + Ru(EtCp)(NC₄H₄) → O–Ru(NC₄H₄)* + EtCpH", "doubts": ["Its rate, and any one energy for its whole equation, let the by-product leave as the product takes its settled form, which has more bonds to the face. No barrier to that was searched for, so the rate is an upper limit.", "Some of these results are doubtful; see the notes after them."], "r²SCAN+rVV10": {"reaction_energy_with_the_by_product_in_the_gas_eV": 1.74}, "notes_on_the_results": {"doubts": ["Another proposed path, which might be lower, came to nothing in DFT."]}}]}}, "inhibitor_on_the_clean_surfaces": {"TiN(100)": {"whole_molecule": {"held_by": "1 bond between its S and the face's Ti", "shortest_distances_Å": {"its S to the face's Ti": 2.68}, "bader_charge_of_the_bound_molecule_e": -0.04, "binding_energy_eV": {"r²SCAN+rVV10": -1.06, "rev-vdW-DF2": -0.93, "optB88-vdW": -1.07, "spread": "0.14 eV (13%)"}, "vibrations": "calculated", "desorption": {"log10_prefactor_per_second_at_250_C": 17.6, "log10_rate_constant_per_second": {"r²SCAN+rVV10": [6.0, 8.3, 9.8], "rev-vdW-DF2": [7.6, 9.6, 10.8], "optB88-vdW": [5.9, 8.2, 9.7], "spread": [1.7, 1.4, 1.1]}}}, "fastest_reaction_by_r²SCAN+rVV10_at_250_C": {"equation": "BuSH → SBu* + H*, by S–H scission, with the H going to the face's N", "doubts": ["Some of these results are doubtful; see the notes after them."], "sort": "scission of its S–H bond at the face's N", "lengths_at_its_top_Å": {"S–H, parting": 1.55, "H–N, forming": 1.45}, "bader_charge_of_the_gas's_atoms_at_its_end_e": -0.27, "vibrations": "calculated and estimated", "log10_prefactor_per_second_at_250_C": 13.4, "notes_on_the_results": {"doubts": ["By r²SCAN+rVV10 at 250 °C its H could return within a second, so its rate holds only if that H is carried off."]}}, "other_reactions": [{"equation": "BuSH → SBu* + H*, by S–H scission, on the face's metal atoms"}, {"equation": "BuSH → SH* + C₄H₉*"}]}, "SiO₂": {"cell": "1.45 nm², 101 atoms before the gas, 1×1 k-points and 540 eV", "whole_molecule": {"held_by": "2 hydrogen bonds between its S and the face's H", "shortest_distances_Å": {"its S to the face's H": 2.17}, "bader_charge_of_the_bound_molecule_e": 0.09, "binding_energy_eV": {"r²SCAN+rVV10": -0.94, "rev-vdW-DF2": -0.9, "optB88-vdW": -1.14, "HSE06-D3(BJ)": -1.03, "ωB97M-V": -0.94, "spread": "0.24 eV (26%)"}, "vibrations": "calculated", "desorption": {"log10_prefactor_per_second_at_250_C": 17.4, "log10_rate_constant_per_second": {"r²SCAN+rVV10": [7.6, 9.5, 10.8], "rev-vdW-DF2": [8.1, 9.9, 11.1], "optB88-vdW": [5.2, 7.5, 9.1], "HSE06-D3(BJ)": [6.5, 8.6, 10.0], "ωB97M-V": [7.6, 9.5, 10.8], "spread": [2.9, 2.4, 2.0]}}}, "fastest_reaction_by_r²SCAN+rVV10_at_250_C": {"equation": "OH* + BuSH → SBu* + H₂O", "sort": "condensation of its S–H with the face's O–H group", "lengths_at_its_top_Å": {"S–H, parting": 1.68, "Si–O, parting": 1.74, "H–O, forming": 1.16, "Si–S, forming": 2.47}, "desorption_barrier_of_the_by_product_eV": {"r²SCAN+rVV10": 0.2, "rev-vdW-DF2": 0.06, "optB88-vdW": 0.13, "HSE06-D3(BJ)": 0.06, "ωB97M-V": 0.17, "spread": "0.14 eV (70%)"}, "vibrations": "calculated", "log10_prefactor_per_second_at_250_C": 11.9}, "other_reactions": [{"equation": "BuSH → SBu* + H*, by S–H scission, opening one of the face's Si–O bonds", "notes_on_the_results": {"doubts": ["At 250 °C its product mostly falls back.", "A path with a saddle 0.12 eV lower was passed over, for its poorer product or its other stages."]}}]}}, "inhibitor_layers": {"TiN(100)": {"form": "a layer of C₄H₉S from BuSH, held by S–Ti bonds (BuSH → C₄H₉S* + ½ H₂)", "doubts": ["Some of these results are doubtful; see the notes after them."], "molecules_in_the_cell": 10, "molecules_per_nm2": 5.6, "height_Å": 7.6, "bonds_to_the_face": {"S–Ti": {"for_each_molecule": 1.8, "mean_Å": 2.59}}, "share_of_the_face_hidden_from_above": 1.0, "widest_opening_from_above_Å": 0.1, "widest_opening_with_one_missing_Å": 0.3, "energy_of_adding_the_first_eV": {"r²SCAN+rVV10": -1.57, "rev-vdW-DF2": -1.33, "optB88-vdW": -1.49, "spread": "0.24 eV (15%)"}, "loss_by_heat": {"equation": "C₄H₉S* → C₄H₉* + S*", "doubts": ["Like thiolates on this face pass their alkyl to a neighbour's S, over far lower tops. No such path was calculated here, so the layer may go sooner than this.", "Some of these results are doubtful; see the notes after them."], "reaction_energy_eV": {"r²SCAN+rVV10": 2.25, "rev-vdW-DF2": 2.47, "optB88-vdW": 2.38, "spread": "0.22 eV (10%)"}, "vibrations": "calculated and estimated", "notes_on_the_results": {"doubts": ["By r²SCAN+rVV10 at 250 °C its product mostly falls back, so its rate of crossing is an upper limit on its decomposing by this path.", "A stretch of its way has no located saddle, and a higher one may lie there.", "In C₄H₉S* → C₄H₉* + S* nothing was followed to the gas. Its products lie where the path ended, which may be far above their lowest places. So the molecule may decompose nearly as fast as it crosses that top.", "The layer is crowded, in that its weakest molecule gains up to 0.6 eV less than a lone one in r²SCAN+rVV10. Any one molecule's loss can relieve that, so a fast loss may only thin the layer."]}}, "loss_by_H₂": {"equation": "C₄H₉S* + H₂ → BuSH + H* (one of its paths)", "doubts": ["Some of these results are doubtful; see the notes after them."], "vibrations": "calculated", "notes_on_the_results": {"doubts": ["A stretch of its way has no located saddle, and a higher one may lie there.", "This is of H₂'s binding. No bound state of the whole molecule was found.", "The layer is crowded, in that its weakest molecule gains up to 0.6 eV less than a lone one in r²SCAN+rVV10. Any one molecule's loss can relieve that, so a fast loss may only thin the layer."]}}, "notes_on_the_results": {"doubts": ["The program warned of the cell with 8 molecules (density in vacuum).", "The program warned of the cell with 10 molecules (density in vacuum).", "The program warned of the cell with 11 molecules (density in vacuum)."]}}, "SiO₂": {"form": "a layer of C₄H₉S from BuSH, held by S–Si bonds, in place of some of the face's OH (BuSH + OH* → C₄H₉S* + H₂O)", "molecules_in_the_cell": 5, "molecules_per_nm2": 3.4, "height_Å": 3.5, "bonds_to_the_face": {"S–Si": {"for_each_molecule": 1.0, "mean_Å": 2.11}}, "share_of_the_face_hidden_from_above": 0.94, "widest_opening_from_above_Å": 1.6, "widest_opening_with_one_missing_Å": 2.4, "face's_protons_left_in_the_cell": {"O–H": 1}, "energy_of_adding_the_first_eV": {"r²SCAN+rVV10": 0.24, "rev-vdW-DF2": 0.19, "optB88-vdW": 0.06, "HSE06-D3(BJ)": 0.06, "ωB97M-V": 0.2, "spread": "0.18 eV (75%)"}, "notes_on_the_results": {"doubts": ["By r²SCAN+rVV10 this form wouldn't be taken up in 100 s at 100 Pa and then stay for a second, between 100 and 300 °C, so the layer may not form.", "At 200 °C, with the inhibitor at 100 Pa and what it gives off at 0.1 Pa, this layer's free energy is about 1.7 eV a cell above that of the clean face, by r²SCAN+rVV10 and a lone molecule's thermal terms. So it would fill only with more of the inhibitor, or less of that gas."]}}}, "precursor_on_a_full_layer": {"TiN(100)": {"cell": "1.78 nm², with 300 atoms in the slab and its layer, 2×2 k-points and a cutoff of 510 eV", "not_searched": ["The clean face's reaction Ru(EtCp)(NC₄H₄) → Ru(NC₄H₄)* + EtCp* wasn't searched here.", "The clean face's reaction Ru(EtCp)(NC₄H₄) → C₁₁H₁₂NRu* + H*, by C–H scission, with the H going to the face's N wasn't searched here."], "whole_molecule": {"held_by": "no bond or hydrogen bond, going by distances", "shortest_distances_Å": {"its N to an inhibitor's H": 2.61}, "height_of_its_Ru_above_the_undisturbed_layer's_highest_heavy_atom_Å": 4.0, "bader_charge_of_the_bound_molecule_e": 0.0, "binding_energy_eV": {"r²SCAN+rVV10": -0.44, "rev-vdW-DF2": -0.39, "optB88-vdW": -0.6, "spread": "0.21 eV (48%)"}, "vibrations": "estimated", "desorption": {"log10_rate_constant_per_second": {"r²SCAN+rVV10": ["at once", "at once", "at once"], "rev-vdW-DF2": ["at once", "at once", "at once"], "optB88-vdW": [12.2, "at once", "at once"]}}}, "notes_on_the_results": {"doubts": ["The search met a form of the layer that lies 0.61 eV below the one that it was given, and its energies count from that."]}}, "SiO₂": "It wasn't calculated, since this layer isn't shown to stay at any of these temperatures, by any of the methods."}, "precursor_on_a_layer_with_one_molecule_missing": {"TiN(100)": {"cell": "1.78 nm², with 286 atoms in the slab and its layer, 2×2 k-points and a cutoff of 510 eV", "not_searched": ["The clean face's reaction Ru(EtCp)(NC₄H₄) → Ru(NC₄H₄)* + EtCp* wasn't searched here.", "The clean face's reaction Ru(EtCp)(NC₄H₄) → C₁₁H₁₂NRu* + H*, by C–H scission, with the H going to the face's N wasn't searched here."], "whole_molecule": {"held_by": "no bond or hydrogen bond, going by distances", "shortest_distances_Å": {"its N to an inhibitor's H": 2.58}, "height_of_its_Ru_above_the_undisturbed_layer's_highest_heavy_atom_Å": 2.8, "bader_charge_of_the_bound_molecule_e": 0.01, "binding_energy_eV": {"r²SCAN+rVV10": -0.56, "rev-vdW-DF2": -0.48, "optB88-vdW": -0.72, "spread": "0.24 eV (43%)"}, "vibrations": "estimated", "desorption": {"log10_rate_constant_per_second": {"r²SCAN+rVV10": [12.6, "at once", "at once"], "rev-vdW-DF2": ["at once", "at once", "at once"], "optB88-vdW": [10.7, 12.1, 13.0]}}}, "notes_on_the_results": {"doubts": ["The search met a form of the layer that lies 0.19 eV below the one that it was given, and its energies count from that."]}}, "SiO₂": "It wasn't calculated, since this layer isn't shown to stay at any of these temperatures, by any of the methods."}, "comparison": {"about": "These are calculated steps on ideal slabs, and no forecast of whether or where a film grows, even where the methods agree. A rule that we built on such steps called 22 of 50 published cases of selective deposition rightly (44%), where always saying “no selectivity” gets 25. What follows comes from the same states as the rates above. The precursor's uptake is how often an empty site gains it for at least a second. Where the bound molecule stays that long, every collision is assumed to count, less any that a calculated saddle before that state turns back. Otherwise it's the collisions times the chance of its likeliest reaction that leaves its central atom there. It has a range where a product can fall back or carry that atom off, or where the whole molecule, if it ignored its neighbours, would fill most sites but leaves within a second, as the further step that uses that state up takes a second or no time. Where r²SCAN+rVV10 has a by-product leave within that second, its calculated exit is the further step, and gives no range. By our own criterion the inhibitor stays where a lone molecule takes the layer's form within 100 s at 100 Pa, and then can't return to the gas within a second. A form that loses an H to a metal, or an acidic one to a bare metallic nitride's N or a metal's adsorbed O (whose hop to the metal is assumed), stays instead unless it's over 0.2 eV uphill in free energy, with that H adsorbed or gone as H₂ at 0.1 Pa, and always where we lack the H's energy. The layer is then taken to be complete, unless heat removes one of its molecules, or takes one over the top of a scission on a metal (other than a β hydrogen's), within a second, which may only thin it, and the precursor then has no rate. Nor has it where a form that wouldn't last crosses such a top, or loses one of two fragments other than H, sooner than it returns to the gas. Otherwise, where no form stays the surface is taken to be clean, though a few molecules may still break there, and where only another form does, whose layer wasn't calculated, the precursor has no rate. A layer is full by our own cut-off on what a further molecule gains, and a missing molecule's site is as it was before the inhibitor came. Further bonds, cross-links and reactions of a molecule's leftover ligands are left out, and only a few sorts of loss were searched. A form that has given off a by-product is assumed not to return, though on a hydroxylated oxide it might, by taking a neighbouring OH's proton.", "the_inhibitor's_fate": {"TiN(100)": {"note": "These leave out a possible way of decomposing, which wasn't searched.", "r²SCAN+rVV10": ["stays", "stays", "stays"], "rev-vdW-DF2": ["stays", "stays", "stays"], "optB88-vdW": ["stays", "stays", "stays"]}, "SiO₂": {"r²SCAN+rVV10": ["reacts too slowly to stay", "reacts too slowly to stay", "reacts too slowly to stay"], "rev-vdW-DF2": ["reacts too slowly to stay", "reacts too slowly to stay", "reacts too slowly to stay"], "optB88-vdW": ["reacts too slowly to stay", "reacts too slowly to stay", "reacts too slowly to stay"], "HSE06-D3(BJ)": ["reacts too slowly to stay", "reacts too slowly to stay", "reacts too slowly to stay"], "ωB97M-V": ["reacts too slowly to stay", "reacts too slowly to stay", "reacts too slowly to stay"]}}, "log10_of_the_precursor's_uptake_on_TiN(100)_over_that_on_SiO₂": {"without the inhibitor": {"r²SCAN+rVV10": ["0.0 to 5.6", 4.6, 3.6], "rev-vdW-DF2": ["-0.8 to 5.1", 3.3, 2.1], "optB88-vdW": [0.0, "0.0 to 1.6", 1.3], "spread": [5.6, 4.6, 2.3]}}, "at_250_C": {"the inhibitor": "By r²SCAN+rVV10, on TiN(100) the inhibitor stays, and on SiO₂ it reacts too slowly to stay. On TiN(100) the layer's form lasts only if the H that it loses is carried off. On TiN(100) the layer may decompose far sooner than calculated, by a scission that wasn't searched.", "without the inhibitor": "By r²SCAN+rVV10, on TiN(100) the precursor is taken up by reacting (Ru(EtCp)(NC₄H₄) → C₁₁H₁₂NRu* + H*, by C–H scission, on the face's metal atoms), at about 10^4 s⁻¹. On TiN(100) the uptake is that into a deep minimum on that path, from which the rest of the reaction can be far slower. On TiN(100) that holds only if the H that it loses doesn't return. On SiO₂ the precursor is taken up by reacting (O–H* + Ru(EtCp)(NC₄H₄) → O–Ru(EtCp)* + pyrrole), at about 10^0 s⁻¹. On SiO₂ part of that reaction's way has no calculated top, so the rate may be too high. On SiO₂ that reaction may have an easier way than the one that is given, so the rate may be too low. Its calculated uptake is at least tenfold faster on TiN(100) by r²SCAN+rVV10 and rev-vdW-DF2, but left undecided between the two by optB88-vdW. It's over 1 s⁻¹ on both by optB88-vdW."}}, "run_times": {"about": "Measured hours of all the calculations that this pair draws on, most of which other records share. A card is a GPU.", "programs": ["dft", "dft", "PET-MAD-S 1.6.0", "dft-python", "simple-dftd3 1.7"], "r²SCAN+rVV10": {"core_hours": 4034.01}, "rev-vdW-DF2": {"core_hours": 199.56}, "optB88-vdW": {"core_hours": 261.64}, "HSE06-D3(BJ)": {"core_hours": 24.48, "card_hours": 0.09}, "ωB97M-V": {"core_hours": 209.13, "card_hours": 0.15}, "searches, and other runs": {"core_hours": 1181.24, "card_hours": 0.29}}}